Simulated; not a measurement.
{"series": "Lone atoms going under Ru(10-10)", "what_changes": "the guest", "about": "These values are gathered from the members' own records, and the series may have further members that aren't given here. A pair of members is compared in the methods that have both. The methods disagree on it if two put it in opposite orders, each by more than any stated margin, and it's otherwise too close to tell if one is within that margin. Signs are counted likewise. A percentage is null where the mean size is within the margin. Agreement between methods doesn't show that they're right.", "quantities": [{"quantity": "the shallow state's energy over that on the face, in eV", "methods_and_checks": ["Plane-wave PAW DFT in VASP 6.6.1, with its usual datasets at 450 eV. rev-vdW-DF2 made the structures, from the proposals of the learned potential PET-MAD. RPBE, BEEF-vdW and r²SCAN+rVV10 are single points on those, with all lengths scaled to each one's own lattice. The face is an ideal one, in a small cell with no other defect, and energies are electronic unless they say otherwise. The shallow zone is the first 2 to 3 Å under the face, and the deep one the next as many. The values are for one atom going under, while any others stay on the face. Our check against measurements, mostly quoted ones, had only lone atoms in pure metals, with no halogen and only two on a lattice site. It added the interstitials' zero-point energies. For the deepest H's energy against the enthalpy of solution in the bulk, in 14 cases (H), rev-vdW-DF2 was off by a mean 0.11 eV (24% of their mean size), and by 21% in the changes between them, which met our mark. The first figure is 42% in RPBE, 52% in BEEF-vdW and 23% in r²SCAN+rVV10. For the face's state against the deepest, beside the enthalpy of segregation, in 15 cases (C, S, Si and H), rev-vdW-DF2 was off by a mean 0.29 eV (23% of their mean size), and by 56% in the changes between them, which missed our mark. The first figure is 25% in RPBE, 25% in BEEF-vdW and 30% in r²SCAN+rVV10. Those on a lattice site were off by 0.70 eV (50%) and 0.75 eV (79%), against measurements that we had marked beforehand as weak. For the barriers against measured ones, most of which are of diffusion in the bulk and were set beside the inner hop's, in 15 cases (C, H, N and O), rev-vdW-DF2 was off by a mean 0.24 eV (18% of their mean size), and by 34% in the changes between them, which missed our mark. The first figure is 17% in RPBE, 19% in BEEF-vdW and 19% in r²SCAN+rVV10."], "members": [{"member": "H", "rev-vdW-DF2": 1.06, "RPBE": 0.99, "BEEF-vdW": 1.0, "r²SCAN+rVV10": 1.09}, {"member": "B", "note": "The shallow state has one of the film's atoms 1.2 Å off its site, so its energy includes that rearrangement.", "rev-vdW-DF2": 0.7, "RPBE": 0.6, "BEEF-vdW": 0.53, "r²SCAN+rVV10": 0.79}, {"member": "C", "note": "The top before the shallow state may be too high, as another route couldn't be settled in DFT. Its proposed saddle didn't converge.", "rev-vdW-DF2": 0.74, "RPBE": 0.74, "BEEF-vdW": 0.66, "r²SCAN+rVV10": 0.8}, {"member": "N", "rev-vdW-DF2": 1.58, "RPBE": 1.69, "BEEF-vdW": 1.56, "r²SCAN+rVV10": 1.64}, {"member": "O", "rev-vdW-DF2": 3.68, "RPBE": 3.75, "BEEF-vdW": 3.65, "r²SCAN+rVV10": 3.71}], "agreement": {"margin": 0.05, "all methods": {"on_each_member's_sign": {"agree": 5, "disagree": 0}, "on_each_pair's_order": {"agree": 9, "disagree": 0, "too_close_to_tell": 1}}, "RPBE against rev-vdW-DF2": {"on_each_member's_sign": {"agree": 5, "disagree": 0}, "on_each_pair's_order": {"agree": 9, "disagree": 0, "too_close_to_tell": 1}, "mean_difference": 0.002, "mean_absolute_difference_as_percent_of_the_mean_size": 4.5, "mean_absolute_difference_in_changes_between_members_as_percent_of_their_mean_size": 8.2}, "BEEF-vdW against rev-vdW-DF2": {"on_each_member's_sign": {"agree": 5, "disagree": 0}, "on_each_pair's_order": {"agree": 9, "disagree": 0, "too_close_to_tell": 1}, "mean_difference": -0.072, "mean_absolute_difference_as_percent_of_the_mean_size": 4.6, "mean_absolute_difference_in_changes_between_members_as_percent_of_their_mean_size": 5.1}, "r²SCAN+rVV10 against rev-vdW-DF2": {"on_each_member's_sign": {"agree": 5, "disagree": 0}, "on_each_pair's_order": {"agree": 9, "disagree": 0, "too_close_to_tell": 1}, "mean_difference": 0.054, "mean_absolute_difference_as_percent_of_the_mean_size": 3.5, "mean_absolute_difference_in_changes_between_members_as_percent_of_their_mean_size": 2.2}}}, {"quantity": "the deep state's energy over that on the face, in eV", "methods_and_checks": ["Plane-wave PAW DFT in VASP 6.6.1, with its usual datasets at 450 eV. rev-vdW-DF2 made the structures, from the proposals of the learned potential PET-MAD. RPBE, BEEF-vdW and r²SCAN+rVV10 are single points on those, with all lengths scaled to each one's own lattice. The face is an ideal one, in a small cell with no other defect, and energies are electronic unless they say otherwise. The shallow zone is the first 2 to 3 Å under the face, and the deep one the next as many. The values are for one atom going under, while any others stay on the face. Our check against measurements, mostly quoted ones, had only lone atoms in pure metals, with no halogen and only two on a lattice site. It added the interstitials' zero-point energies. For the deepest H's energy against the enthalpy of solution in the bulk, in 14 cases (H), rev-vdW-DF2 was off by a mean 0.11 eV (24% of their mean size), and by 21% in the changes between them, which met our mark. The first figure is 42% in RPBE, 52% in BEEF-vdW and 23% in r²SCAN+rVV10. For the face's state against the deepest, beside the enthalpy of segregation, in 15 cases (C, S, Si and H), rev-vdW-DF2 was off by a mean 0.29 eV (23% of their mean size), and by 56% in the changes between them, which missed our mark. The first figure is 25% in RPBE, 25% in BEEF-vdW and 30% in r²SCAN+rVV10. Those on a lattice site were off by 0.70 eV (50%) and 0.75 eV (79%), against measurements that we had marked beforehand as weak. For the barriers against measured ones, most of which are of diffusion in the bulk and were set beside the inner hop's, in 15 cases (C, H, N and O), rev-vdW-DF2 was off by a mean 0.24 eV (18% of their mean size), and by 34% in the changes between them, which missed our mark. The first figure is 17% in RPBE, 19% in BEEF-vdW and 19% in r²SCAN+rVV10."], "members": [{"member": "H", "rev-vdW-DF2": 0.96, "RPBE": 0.9, "BEEF-vdW": 0.9, "r²SCAN+rVV10": 0.98}, {"member": "B", "note": "The shallow state has one of the film's atoms 1.2 Å off its site, so its energy includes that rearrangement.", "rev-vdW-DF2": 1.32, "RPBE": 1.16, "BEEF-vdW": 1.1, "r²SCAN+rVV10": 1.43}, {"member": "C", "note": "The top before the shallow state may be too high, as another route couldn't be settled in DFT. Its proposed saddle didn't converge.", "rev-vdW-DF2": 1.27, "RPBE": 1.23, "BEEF-vdW": 1.19, "r²SCAN+rVV10": 1.39}, {"member": "N", "rev-vdW-DF2": 2.52, "RPBE": 2.63, "BEEF-vdW": 2.54, "r²SCAN+rVV10": 2.65}, {"member": "O", "rev-vdW-DF2": 4.04, "RPBE": 4.07, "BEEF-vdW": 3.99, "r²SCAN+rVV10": 4.07}, {"member": "F", "note": "The shallow state has one of the film's atoms 1.4 Å off its site, so its energy includes that rearrangement.", "rev-vdW-DF2": 6.55, "RPBE": 6.59, "BEEF-vdW": 6.42, "r²SCAN+rVV10": 6.63}, {"member": "P", "note": "The deep state isn't the lowest that was found. A structure with one of the film's atoms moved by over 1.5 Å lies 1.64 eV lower, in rev-vdW-DF2 on the structures' mesh, and such structures weren't sought for themselves.", "rev-vdW-DF2": 5.61, "RPBE": 5.21, "BEEF-vdW": 5.11, "r²SCAN+rVV10": 5.76}, {"member": "S", "note": "The deep state isn't the lowest that was found. A structure with one of the film's atoms moved by over 1.5 Å lies 0.89 eV lower, in rev-vdW-DF2 on the structures' mesh, and such structures weren't sought for themselves. The top before the deep state is mainly a motion of other atoms than the one that goes in, so its prefactors are rough.", "rev-vdW-DF2": 6.52, "RPBE": 6.21, "BEEF-vdW": 6.17, "r²SCAN+rVV10": 6.73}, {"member": "Cl", "note": "The deep state isn't the lowest that was found. A structure with one of the film's atoms moved by over 1.5 Å lies 2.12 eV lower, in rev-vdW-DF2 on the structures' mesh, and such structures weren't sought for themselves. The top before the deep state is mainly a motion of other atoms than the one that goes in, so its prefactors are rough.", "rev-vdW-DF2": 8.83, "RPBE": 8.78, "BEEF-vdW": 8.73, "r²SCAN+rVV10": 9.22}], "agreement": {"margin": 0.05, "all methods": {"on_each_member's_sign": {"agree": 9, "disagree": 0}, "on_each_pair's_order": {"agree": 34, "disagree": 1, "too_close_to_tell": 1}}, "RPBE against rev-vdW-DF2": {"on_each_member's_sign": {"agree": 9, "disagree": 0}, "on_each_pair's_order": {"agree": 34, "disagree": 0, "too_close_to_tell": 2}, "mean_difference": -0.0933, "mean_absolute_difference_as_percent_of_the_mean_size": 3.2, "mean_absolute_difference_in_changes_between_members_as_percent_of_their_mean_size": 5.7}, "BEEF-vdW against rev-vdW-DF2": {"on_each_member's_sign": {"agree": 9, "disagree": 0}, "on_each_pair's_order": {"agree": 34, "disagree": 0, "too_close_to_tell": 2}, "mean_difference": -0.163, "mean_absolute_difference_as_percent_of_the_mean_size": 4.0, "mean_absolute_difference_in_changes_between_members_as_percent_of_their_mean_size": 5.5}, "r²SCAN+rVV10 against rev-vdW-DF2": {"on_each_member's_sign": {"agree": 9, "disagree": 0}, "on_each_pair's_order": {"agree": 34, "disagree": 0, "too_close_to_tell": 2}, "mean_difference": 0.138, "mean_absolute_difference_as_percent_of_the_mean_size": 3.3, "mean_absolute_difference_in_changes_between_members_as_percent_of_their_mean_size": 3.6}}}, {"quantity": "the barrier from the face to the shallow state, in eV", "methods_and_checks": ["Plane-wave PAW DFT in VASP 6.6.1, with its usual datasets at 450 eV. rev-vdW-DF2 made the structures, from the proposals of the learned potential PET-MAD. RPBE, BEEF-vdW and r²SCAN+rVV10 are single points on those, with all lengths scaled to each one's own lattice. The face is an ideal one, in a small cell with no other defect, and energies are electronic unless they say otherwise. The shallow zone is the first 2 to 3 Å under the face, and the deep one the next as many. The values are for one atom going under, while any others stay on the face. Our check against measurements, mostly quoted ones, had only lone atoms in pure metals, with no halogen and only two on a lattice site. It added the interstitials' zero-point energies. For the deepest H's energy against the enthalpy of solution in the bulk, in 14 cases (H), rev-vdW-DF2 was off by a mean 0.11 eV (24% of their mean size), and by 21% in the changes between them, which met our mark. The first figure is 42% in RPBE, 52% in BEEF-vdW and 23% in r²SCAN+rVV10. For the face's state against the deepest, beside the enthalpy of segregation, in 15 cases (C, S, Si and H), rev-vdW-DF2 was off by a mean 0.29 eV (23% of their mean size), and by 56% in the changes between them, which missed our mark. The first figure is 25% in RPBE, 25% in BEEF-vdW and 30% in r²SCAN+rVV10. Those on a lattice site were off by 0.70 eV (50%) and 0.75 eV (79%), against measurements that we had marked beforehand as weak. For the barriers against measured ones, most of which are of diffusion in the bulk and were set beside the inner hop's, in 15 cases (C, H, N and O), rev-vdW-DF2 was off by a mean 0.24 eV (18% of their mean size), and by 34% in the changes between them, which missed our mark. The first figure is 17% in RPBE, 19% in BEEF-vdW and 19% in r²SCAN+rVV10."], "members": [{"member": "H", "rev-vdW-DF2": 1.19, "RPBE": 1.12, "BEEF-vdW": 1.13, "r²SCAN+rVV10": 1.22}, {"member": "B", "note": "The shallow state has one of the film's atoms 1.2 Å off its site, so its energy includes that rearrangement.", "rev-vdW-DF2": 1.5, "RPBE": 1.41, "BEEF-vdW": 1.37, "r²SCAN+rVV10": 1.57}, {"member": "C", "note": "The top before the shallow state may be too high, as another route couldn't be settled in DFT. Its proposed saddle didn't converge.", "rev-vdW-DF2": 0.95, "RPBE": 0.88, "BEEF-vdW": 0.84, "r²SCAN+rVV10": 0.97}, {"member": "N", "rev-vdW-DF2": 1.58, "RPBE": 1.69, "BEEF-vdW": 1.56, "r²SCAN+rVV10": 1.64}, {"member": "O", "rev-vdW-DF2": 3.79, "RPBE": 3.8, "BEEF-vdW": 3.69, "r²SCAN+rVV10": 3.83}], "agreement": {"margin": 0.05, "all methods": {"on_each_member's_sign": {"agree": 5, "disagree": 0}, "on_each_pair's_order": {"agree": 10, "disagree": 0}}, "RPBE against rev-vdW-DF2": {"on_each_member's_sign": {"agree": 5, "disagree": 0}, "on_each_pair's_order": {"agree": 10, "disagree": 0}, "mean_difference": -0.022, "mean_absolute_difference_as_percent_of_the_mean_size": 3.9, "mean_absolute_difference_in_changes_between_members_as_percent_of_their_mean_size": 7.9}, "BEEF-vdW against rev-vdW-DF2": {"on_each_member's_sign": {"agree": 5, "disagree": 0}, "on_each_pair's_order": {"agree": 10, "disagree": 0}, "mean_difference": -0.084, "mean_absolute_difference_as_percent_of_the_mean_size": 4.7, "mean_absolute_difference_in_changes_between_members_as_percent_of_their_mean_size": 4.4}, "r²SCAN+rVV10 against rev-vdW-DF2": {"on_each_member's_sign": {"agree": 5, "disagree": 0}, "on_each_pair's_order": {"agree": 10, "disagree": 0}, "mean_difference": 0.044, "mean_absolute_difference_as_percent_of_the_mean_size": 2.4, "mean_absolute_difference_in_changes_between_members_as_percent_of_their_mean_size": 2.1}}}, {"quantity": "the barrier from the shallow state to the deep state, in eV", "methods_and_checks": ["Plane-wave PAW DFT in VASP 6.6.1, with its usual datasets at 450 eV. rev-vdW-DF2 made the structures, from the proposals of the learned potential PET-MAD. RPBE, BEEF-vdW and r²SCAN+rVV10 are single points on those, with all lengths scaled to each one's own lattice. The face is an ideal one, in a small cell with no other defect, and energies are electronic unless they say otherwise. The shallow zone is the first 2 to 3 Å under the face, and the deep one the next as many. The values are for one atom going under, while any others stay on the face. Our check against measurements, mostly quoted ones, had only lone atoms in pure metals, with no halogen and only two on a lattice site. It added the interstitials' zero-point energies. For the deepest H's energy against the enthalpy of solution in the bulk, in 14 cases (H), rev-vdW-DF2 was off by a mean 0.11 eV (24% of their mean size), and by 21% in the changes between them, which met our mark. The first figure is 42% in RPBE, 52% in BEEF-vdW and 23% in r²SCAN+rVV10. For the face's state against the deepest, beside the enthalpy of segregation, in 15 cases (C, S, Si and H), rev-vdW-DF2 was off by a mean 0.29 eV (23% of their mean size), and by 56% in the changes between them, which missed our mark. The first figure is 25% in RPBE, 25% in BEEF-vdW and 30% in r²SCAN+rVV10. Those on a lattice site were off by 0.70 eV (50%) and 0.75 eV (79%), against measurements that we had marked beforehand as weak. For the barriers against measured ones, most of which are of diffusion in the bulk and were set beside the inner hop's, in 15 cases (C, H, N and O), rev-vdW-DF2 was off by a mean 0.24 eV (18% of their mean size), and by 34% in the changes between them, which missed our mark. The first figure is 17% in RPBE, 19% in BEEF-vdW and 19% in r²SCAN+rVV10."], "members": [{"member": "H", "rev-vdW-DF2": 0.61, "RPBE": 0.59, "BEEF-vdW": 0.59, "r²SCAN+rVV10": 0.64}, {"member": "B", "note": "The shallow state has one of the film's atoms 1.2 Å off its site, so its energy includes that rearrangement.", "rev-vdW-DF2": 2.55, "RPBE": 2.41, "BEEF-vdW": 2.42, "r²SCAN+rVV10": 2.62}, {"member": "C", "note": "The top before the shallow state may be too high, as another route couldn't be settled in DFT. Its proposed saddle didn't converge.", "rev-vdW-DF2": 2.14, "RPBE": 2.01, "BEEF-vdW": 2.04, "r²SCAN+rVV10": 2.21}, {"member": "N", "rev-vdW-DF2": 2.22, "RPBE": 2.1, "BEEF-vdW": 2.15, "r²SCAN+rVV10": 2.32}], "agreement": {"margin": 0.05, "all methods": {"on_each_member's_sign": {"agree": 4, "disagree": 0}, "on_each_pair's_order": {"agree": 6, "disagree": 0}}, "RPBE against rev-vdW-DF2": {"on_each_member's_sign": {"agree": 4, "disagree": 0}, "on_each_pair's_order": {"agree": 6, "disagree": 0}, "mean_difference": -0.103, "mean_absolute_difference_as_percent_of_the_mean_size": 5.5, "mean_absolute_difference_in_changes_between_members_as_percent_of_their_mean_size": 6.3}, "BEEF-vdW against rev-vdW-DF2": {"on_each_member's_sign": {"agree": 4, "disagree": 0}, "on_each_pair's_order": {"agree": 6, "disagree": 0}, "mean_difference": -0.08, "mean_absolute_difference_as_percent_of_the_mean_size": 4.3, "mean_absolute_difference_in_changes_between_members_as_percent_of_their_mean_size": 6.1}, "r²SCAN+rVV10 against rev-vdW-DF2": {"on_each_member's_sign": {"agree": 4, "disagree": 0}, "on_each_pair's_order": {"agree": 6, "disagree": 0}, "mean_difference": 0.0675, "mean_absolute_difference_as_percent_of_the_mean_size": 3.6, "mean_absolute_difference_in_changes_between_members_as_percent_of_their_mean_size": 3.6}}}, {"quantity": "the barrier from the face to the deep state, in eV", "methods_and_checks": ["Plane-wave PAW DFT in VASP 6.6.1, with its usual datasets at 450 eV. rev-vdW-DF2 made the structures, from the proposals of the learned potential PET-MAD. RPBE, BEEF-vdW and r²SCAN+rVV10 are single points on those, with all lengths scaled to each one's own lattice. The face is an ideal one, in a small cell with no other defect, and energies are electronic unless they say otherwise. The shallow zone is the first 2 to 3 Å under the face, and the deep one the next as many. The values are for one atom going under, while any others stay on the face. Our check against measurements, mostly quoted ones, had only lone atoms in pure metals, with no halogen and only two on a lattice site. It added the interstitials' zero-point energies. For the deepest H's energy against the enthalpy of solution in the bulk, in 14 cases (H), rev-vdW-DF2 was off by a mean 0.11 eV (24% of their mean size), and by 21% in the changes between them, which met our mark. The first figure is 42% in RPBE, 52% in BEEF-vdW and 23% in r²SCAN+rVV10. For the face's state against the deepest, beside the enthalpy of segregation, in 15 cases (C, S, Si and H), rev-vdW-DF2 was off by a mean 0.29 eV (23% of their mean size), and by 56% in the changes between them, which missed our mark. The first figure is 25% in RPBE, 25% in BEEF-vdW and 30% in r²SCAN+rVV10. Those on a lattice site were off by 0.70 eV (50%) and 0.75 eV (79%), against measurements that we had marked beforehand as weak. For the barriers against measured ones, most of which are of diffusion in the bulk and were set beside the inner hop's, in 15 cases (C, H, N and O), rev-vdW-DF2 was off by a mean 0.24 eV (18% of their mean size), and by 34% in the changes between them, which missed our mark. The first figure is 17% in RPBE, 19% in BEEF-vdW and 19% in r²SCAN+rVV10."], "members": [{"member": "P", "note": "The deep state isn't the lowest that was found. A structure with one of the film's atoms moved by over 1.5 Å lies 1.64 eV lower, in rev-vdW-DF2 on the structures' mesh, and such structures weren't sought for themselves.", "rev-vdW-DF2": 5.61, "RPBE": 5.21, "BEEF-vdW": 5.12, "r²SCAN+rVV10": 5.76}, {"member": "S", "note": "The deep state isn't the lowest that was found. A structure with one of the film's atoms moved by over 1.5 Å lies 0.89 eV lower, in rev-vdW-DF2 on the structures' mesh, and such structures weren't sought for themselves. The top before the deep state is mainly a motion of other atoms than the one that goes in, so its prefactors are rough.", "rev-vdW-DF2": 6.61, "RPBE": 6.32, "BEEF-vdW": 6.26, "r²SCAN+rVV10": 6.85}, {"member": "Cl", "note": "The deep state isn't the lowest that was found. A structure with one of the film's atoms moved by over 1.5 Å lies 2.12 eV lower, in rev-vdW-DF2 on the structures' mesh, and such structures weren't sought for themselves. The top before the deep state is mainly a motion of other atoms than the one that goes in, so its prefactors are rough.", "rev-vdW-DF2": 8.86, "RPBE": 8.81, "BEEF-vdW": 8.75, "r²SCAN+rVV10": 9.26}], "agreement": {"margin": 0.05, "all methods": {"on_each_member's_sign": {"agree": 3, "disagree": 0}, "on_each_pair's_order": {"agree": 3, "disagree": 0}}, "RPBE against rev-vdW-DF2": {"on_each_member's_sign": {"agree": 3, "disagree": 0}, "on_each_pair's_order": {"agree": 3, "disagree": 0}, "mean_difference": -0.247, "mean_absolute_difference_as_percent_of_the_mean_size": 3.5, "mean_absolute_difference_in_changes_between_members_as_percent_of_their_mean_size": 10.8}, "BEEF-vdW against rev-vdW-DF2": {"on_each_member's_sign": {"agree": 3, "disagree": 0}, "on_each_pair's_order": {"agree": 3, "disagree": 0}, "mean_difference": -0.317, "mean_absolute_difference_as_percent_of_the_mean_size": 4.5, "mean_absolute_difference_in_changes_between_members_as_percent_of_their_mean_size": 11.7}, "r²SCAN+rVV10 against rev-vdW-DF2": {"on_each_member's_sign": {"agree": 3, "disagree": 0}, "on_each_pair's_order": {"agree": 3, "disagree": 0}, "mean_difference": 0.263, "mean_absolute_difference_as_percent_of_the_mean_size": 3.7, "mean_absolute_difference_in_changes_between_members_as_percent_of_their_mean_size": 7.7}}}]}